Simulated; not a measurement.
{"formula": "CuPO4", "space_group": "I-4", "property": "electric field gradients and quadrupole couplings", "method": {"name": "r²SCAN", "program": "dft", "known_error": "In our tests on 74 crystals, 83 quadrupole couplings of various elements lay typically 10% from the measured ones, and within 25% four times in five, though small ones can be far off."}, "notes": ["The gradients are for atoms at rest. Vzz is the tensor's principal value of largest size. A coupling is the size of eQVzz/h, for the isotope's tabulated quadrupole moment Q (Stone, IAEA, INDC(NDS)-0833, 2021).", "The remaining notes are on the crystal's structure and ground state.", "In our tests on oxides and fluorides of Cu or Ag that is beyond divalent, the gap in r²SCAN was typically 45 to 65% narrower than HSE06's, which may itself be too wide."], "caution": "Some of these results are doubtful; see the notes after them.", "values": {"sites": {"Cu": {"Vzz_1e21_V_per_m2": -17.3, "asymmetry": 0.0, "Vzz_axis": "along c", "isotope": "63Cu", "quadrupole_coupling_size_MHz": 92.0, "highest_NQR_line_MHz": 46.0}, "P": {"Vzz_1e21_V_per_m2": 0.3, "asymmetry": 0.0}, "O": {"Vzz_1e21_V_per_m2": 11.6, "asymmetry": 0.82, "isotope": "17O", "quadrupole_coupling_size_MHz": 7.18, "highest_NQR_line_MHz": 1.96}}}, "structure": {"cell": {"a": 5.513, "c": 4.678}, "sites": [["Cu", "2a", 0, 0, 0], ["P", "2c", 0, 0.5, 0.25], ["O", "8g", 0.1219, 0.3052, 0.0619]], "relaxed_in": "r²SCAN", "starting_structure": "a calculated one from the Materials Project"}, "ground_state": {"method": "r²SCAN", "program": "dft", "energy_above_hull_meV_per_atom": 137, "magnetic_order": "none"}, "notes_on_the_results": {"notes": ["By Löwdin's projections, Cu's d orbitals hold 9.11 electrons, and dxy + dx²−y² − (dxz + dyz)/2 − dz² is −0.76, with z along the axis of Vzz. These counts move charge from anions to cations, so they compare only between sites with like neighbours, and to about 0.03 electron. A positive imbalance makes Vzz more positive, but uneven p orbitals, which aren't counted, often outweigh it.", "Where the asymmetry is near 1, Vzz's sign and axis say little.", "The remaining notes are on the crystal's structure and ground state.", "Another structure of this formula, one built by analogy with a form of AuPO₄, in space group C2/c, lies 64 meV per atom below the crystal."]}, "run_times": {"this_property": ["r²SCAN single point with electric field gradients (6 atoms, 500 k-points): 8 s on 4 vCPUs (AMD EPYC).", "r²SCAN single point (6 atoms, 500 k-points): 10 s on 4 vCPUs (AMD EPYC).", "Together these used 72 vCPU-seconds."]}}